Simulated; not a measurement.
{"formula": "PbAmF7", "space_group": "P2_1", "property": "relaxed structure and formation energy", "method": {"name": "r²SCAN", "program": "dft", "known_error": "On compounds of Pa to Cm in our tests, with or without rVV10, it missed over 50 measured formation enthalpies by 0.07 to 0.08 eV per atom and 147 volumes by 2.2% on average."}, "notes": ["DFT took every step of the relaxation. No distortion of lower symmetry was looked for, except any that an order of spins or orbitals brings, so the crystal may be unstable against one.", "The values with spin–orbit coupling rest on a further run, with no atom moved and the spins started along c. All the others leave it out. With Pa to Cm we haven't tested the coupling's effect on the formation energy against measurement, and it can differ much between functionals and between programs.", "The hull is built from a list of measured and predicted phases of these elements, in the same method. Most of those were relaxed by a learned potential and then loosely by DFT, which in a few left the potential's cell as it was.", "In our tests the cohesive energies of Th to Cm missed by up to 1 eV per atom.", "Without spin–orbit coupling, which lowers free atoms of Tl, Pb, Bi and Po, the cohesive energy is too high.", "The density takes Am's mass number as 243.", "A label such as F1 counts that element's sites, in the structure's order.", "The formation energy is relative to fcc Pb, distorted double hcp Am (antiferromagnetic in r²SCAN, unlike the real metal) and F₂ molecules.", "Our list of phases has no other structure of this formula, so none was compared.", "Nearly all the compounds of Am from which the hull is built are copies of like elements' compounds, so a missing competing phase is likelier than usual.", "A partly filled 5f shell has several states in r²SCAN, and a calculation can end in one that is up to 0.1 eV per atom above the lowest, with another gap and another ranking of the magnetic orders. In our tests against measurement, r²SCAN bound trivalent americium too weakly, by about 0.8 eV for each Am atom, and tetravalent by 0.4. So it can make americium divalent where it really isn't.", "The moments on americium are the spins alone, without the orbital moment. In trivalent americium, the usual kind, the orbital moment cancels the spin, so americium may really have no moment.", "Americium has no stable isotope, so this crystal is radioactive.", "Its gap is called direct or indirect in the zone of the magnetic cell, which is twice as large as the crystal's primitive cell and folds its bands. r²SCAN puts the filled 5f levels of americium too high and the empty ones too low, so the real gap may be much wider than r²SCAN's, as it was by 1.5 to 2 eV in our tests of three dioxides.", "Its band edges weren't searched for again with spin–orbit coupling, so its gap with that may be too wide. Its two gaps alone don't show whether spin–orbit coupling has inverted the bands.", "With spin–orbit coupling a gap in r²SCAN is usually too narrow, unless the bands are inverted, so it needn't be nearer the real one than the gap without.", "r²SCAN can choose the wrong magnetic order, or give one to a crystal that really has none."], "structure": {"cell": {"a": 6.263, "b": 5.85, "c": 8.455, "beta": 102.03}, "sites": [["Pb", "2a", 0.1886, 0, 0.2714], ["Am", "2a", 0.344, 0.991, 0.81], ["F", "2a", 0.031, 0.2277, 0.735], ["F", "2a", 0.0842, 0.7052, 0.7349], ["F", "2a", 0.1274, 0.9872, 0.0204], ["F", "2a", 0.2429, 0.9861, 0.5217], ["F", "2a", 0.3711, 0.3031, 0.2893], ["F", "2a", 0.4632, 0.7938, 0.2847], ["F", "2a", 0.476, 0.6855, 0.9712]], "relaxed_in": "r²SCAN", "before_relaxation": {"source": "a guess, made by putting other elements into another crystal's structure, with its cell estimated from like compounds, by learned potentials and a fit to DFT's volumes", "space_group": "P2_1", "cell": {"a": 6.259, "b": 5.885, "c": 8.488, "beta": 102.72}, "sites": [["Pb", "2a", 0.1875, 0, 0.2737], ["Am", "2a", 0.3448, 0.9942, 0.8126], ["F", "2a", 0.0583, 0.2511, 0.7419], ["F", "2a", 0.0689, 0.7317, 0.7356], ["F", "2a", 0.1308, 0.9982, 0.0222], ["F", "2a", 0.2299, 0.9919, 0.5229], ["F", "2a", 0.3988, 0.2813, 0.293], ["F", "2a", 0.4417, 0.7635, 0.2953], ["F", "2a", 0.4741, 0.7063, 0.9838]]}}, "values": {"formation_energy_eV_per_atom": -2.941, "energy_above_hull_meV_per_atom": 36, "cohesive_energy_eV_per_atom": 4.19, "band_gap_eV": 0.48, "gap_is_direct": false, "least_direct_gap_eV": 0.49, "density_g_per_cm3": 6.39, "volume_Å3_per_atom": 16.83, "magnetic_order": "antiferromagnetic", "kind_of_order_is_decided_in_this_method": true, "net_moment_μB_per_formula_unit": 0.0, "formation_energy_with_spin_orbit_eV_per_atom": -2.924, "band_gap_with_spin_orbit_eV": 0.1, "dimensions_of_bonding": 3, "is_polar": true, "nearest_neighbours_Å": {"Pb–F": 2.07, "Am–F": 2.26}, "neighbours": {"Pb": "6 F (1 at 2.07, 3 at 2.08 and 2 at 2.10 Å) [PbF₆ octahedron, angles 85 to 95°]", "Am": "8 F at 2.26 to 2.45 Å [AmF₈ triangular dodecahedron]", "F1, F2, F3, F4, F5 and F6": "1 Pb at 2.07 to 2.10 Å and 1 Am at 2.33 to 2.45 Å", "F7": "2 Am at 2.26 and 2.29 Å (159° apart)"}, "lowest_mixture_of_other_formulas": [{"formula": "AmF4", "space_group": "C2/c", "share_of_atoms": 0.556, "formation_energy_eV_per_atom": -3.508, "structure_is_by_analogy": true}, {"formula": "PbF3", "space_group": "C2/m", "share_of_atoms": 0.444, "formation_energy_eV_per_atom": -2.312, "structure_is_from": "our own calculations"}], "energy_above_that_mixture_meV_per_atom": 36}, "notes_on_the_results": {"notes": ["Through its 6 F, Pb shares corners with 6 Am. Through its 8 F, Am shares corners with 6 Pb and 2 Am."]}, "run_times": {"relaxation_and_ground_state": ["r²SCAN single point, 5 runs (18 atoms, spin-polarised): from 2.1 min (36 k-points, light settings) to 3.6 min (36 k-points) on 4 vCPUs (Intel Xeon), summing to 14 min.", "r²SCAN single point, 12 runs (spin-polarised): from 30 s to 5.8 min (both of those: 36 atoms, 24 k-points, light settings) on 16 vCPUs, summing to 26 min.", "r²SCAN relaxation (18 atoms, 60 k-points, spin-polarised, 11 steps): 15 min on 16 vCPUs (Intel Xeon).", "r²SCAN single point with band energies, 3 runs (36 atoms, spin-polarised): from 1.9 min (72 k-points, bands at 21 k-points) to 7.4 min (72 k-points, bands at 102 k-points) on 16 vCPUs, summing to 12 min.", "r²SCAN+SOC single point with band energies (36 atoms, 18 k-points, bands at 13 k-points): 14 min on 16 vCPUs (Intel Xeon).", "Together these used 19 vCPU-hours."]}}